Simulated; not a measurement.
{"formula": "HfNiCuAl", "space_group": "P-6m2", "property": "plasma frequency and Fermi velocity", "method": {"name": "r²SCAN", "program": "The DFT code and BoltzTraP2 26.3.1", "known_error": "In our tests on 28 metals, its plasma frequencies missed the measured ones by 13% in the median and were mostly too high, most of all in the magnets Fe and FeSn, at 1.7 and 2.6 times the measured."}, "notes": ["BoltzTraP2 interpolated the bands from 150 irreducible k-points. The sums over the Fermi surface are at 300 K, without spin–orbit coupling. The plasma frequency is Drude's, unscreened. All electrons are taken to have one mean free path λ, which isn't calculated. Correlations that make electrons heavier are left out."], "caution": "The crystal's structure or ground state is in some doubt; see the notes after the results.", "structure": {"cell": {"a": 4.118, "c": 7.943}, "sites": [["Hf", "1a", 0, 0, 0], ["Hf", "1d", "1/3", "2/3", 0.5], ["Ni", "2g", 0, 0, 0.3315], ["Cu", "2h", "1/3", "2/3", 0.1628], ["Al", "2i", "2/3", "1/3", 0.2574]], "relaxed_in": "r²SCAN", "starting_structure": "a calculated one from the Open Quantum Materials Database"}, "values": {"plasma_frequency_eV": 3.49, "rms_fermi_velocity_1e5_m_per_s": 3.25, "resistivity_times_mean_free_path_1e-16_ohm_m2": 15.0, "lowest_plasma_frequency_eV": 2.03, "highest_plasma_frequency_eV": 4.03, "resistivity_times_mean_free_path_along_best_axis_1e-16_ohm_m2": 12.0, "resistivity_times_mean_free_path_along_worst_axis_1e-16_ohm_m2": 29.9}, "ground_state": {"method": "r²SCAN", "program": "dft", "energy_above_hull_meV_per_atom": 18, "magnetic_order": "none"}, "notes_on_the_results": {"notes": ["The plasma frequency is 4.03 eV in the ab plane and 2.03 along c, with a root mean square of 3.49. On their own k-mesh, these sums have 0.64 states per eV and atom at the Fermi level.", "The resistivity times λ is 12.0 × 10⁻¹⁶ Ω m² in the ab plane and 29.9 along c, with a harmonic mean of 15.0.", "The remaining notes are on the crystal's structure and ground state.", "Another structure of this formula, one from Alexandria in space group F-43m, lies 6 meV per atom below the crystal."]}, "run_times": {"this_property": ["r²SCAN single point with band energies, 2 runs (8 atoms, 500 k-points): 29 s (bands at 64 k-points) and 35 s (bands at 150 k-points) on 4 vCPUs (Intel Xeon).", "r²SCAN single point with band energies (8 atoms, 500 k-points, bands at 320 k-points): 33 s on 16 vCPUs (Intel Xeon).", "BoltzTraP2, band interpolation and Boltzmann transport, 2 runs (8 atoms, 6 bands): 4 s (64 irreducible k-points) and 4 s (150 irreducible k-points) on 4 vCPUs (AMD EPYC).", "Together these used 14 vCPU-minutes."]}}